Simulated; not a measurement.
{"formula": "TiPtZn", "space_group": "Cmcm", "property": "relaxed structure and formation energy", "method": {"name": "r²SCAN", "program": "dft", "known_error": "On alloys and other crystals with few anions or none in our tests, it missed measured formation enthalpies by 0.05 eV per atom and volumes by 1.5% on average. Its competing phases and elements may have used any of our builds. Put on one zero, their energies agreed within 0.13 meV per atom in nine of ten, but about one magnetic run in fifty ended in another state."}, "notes": ["A learned potential took the relaxation's first steps, and DFT finished it. No distortion of lower symmetry was looked for, except any that an order of spins or orbitals brings, so the crystal may be unstable against one.", "The values with spin–orbit coupling rest on a further run, with no atom moved. All the others leave it out.", "The hull is built from a list of measured and predicted phases of these elements, in the same method. Most of those were relaxed by a learned potential and then loosely by DFT, which in a few left the potential's cell as it was.", "In our tests the cohesive energies of 22 transition metals missed by 0.4 eV per atom on average, and a compound carries its elements' errors in proportion.", "The states at the Fermi level are averaged over about 0.1 eV.", "The formation energy is relative to ω-Ti (lower in r²SCAN than its usual form), fcc Pt and hcp Zn."], "caution": "Some of these results are doubtful; see the notes after them.", "structure": {"cell": {"a": 4.282, "b": 8.357, "c": 5.146}, "sites": [["Ti", "4c", 0, 0.298, 0.25], ["Pt", "4c", 0, 0.6169, 0.25], ["Zn", "4a", 0, 0, 0]], "relaxed_in": "r²SCAN", "before_relaxation": {"source": "a guess, made by putting other elements into another crystal's structure, and relaxing or resizing it with learned potentials", "space_group": "Cmcm", "cell": {"a": 4.227, "b": 8.624, "c": 5.114}, "sites": [["Ti", "4c", 0, 0.2925, 0.25], ["Pt", "4c", 0, 0.6125, 0.25], ["Zn", "4a", 0, 0, 0]]}}, "values": {"formation_energy_eV_per_atom": -0.786, "energy_above_hull_meV_per_atom": 0, "cohesive_energy_eV_per_atom": 4.73, "band_gap_eV": 0.0, "states_at_fermi_level_per_eV_per_atom": 0.44, "unenhanced_sommerfeld_coefficient_mJ_per_K2_per_mol_of_atoms": 1.04, "density_g_per_cm3": 11.12, "volume_Å3_per_atom": 15.35, "magnetic_order": "none", "formation_energy_with_spin_orbit_eV_per_atom": -0.78, "band_gap_with_spin_orbit_eV": 0.0, "states_at_fermi_level_with_spin_orbit_per_eV_per_atom": 0.42, "dimensions_of_bonding": 3, "is_polar": false, "nearest_neighbours_Å": {"Zn–Zn": 2.57, "Ti–Pt": 2.62}, "neighbours": {"Ti": "5 Pt (2 at 2.62, 1 at 2.66 and 2 at 2.67 Å), 6 Zn (2 at 2.80 and 4 at 3.01 Å) and 4 Ti at 3.44 Å", "Pt": "5 Ti (2 at 2.62, 1 at 2.66 and 2 at 2.67 Å) and 4 Zn at 2.68 Å", "Zn": "2 Zn at 2.57 Å, 4 Pt at 2.68 Å and 6 Ti (2 at 2.80 and 4 at 3.01 Å)"}, "shortest_distances_of_other_pairs_Å": {"Pt–Pt": 3.23}, "lowest_mixture_of_other_formulas": [{"formula": "TiPtZn2", "space_group": "F-43m", "share_of_atoms": 0.667, "formation_energy_eV_per_atom": -0.599, "structure_is_from": "OQMD"}, {"formula": "TiPt", "space_group": "P2_1/m", "share_of_atoms": 0.333, "formation_energy_eV_per_atom": -1.005, "structure_is_by_analogy": true}], "energy_above_that_mixture_meV_per_atom": -52}, "notes_on_the_results": {"notes": ["Learned potentials relaxed some other structures of this formula and put them higher, and DFT didn't calculate them, so one may still be lower. The nearest is in space group P-3m1, and is estimated to lie about 25 meV per atom higher.", "The relaxed crystal is itself among the listed phases, one built by analogy with a form of TiNiZn.", "No lower state came from starting with parallel or opposed spins."]}, "run_times": {"relaxation_and_ground_state": ["The learned potential PET-MAD, first guess at the structure, which DFT may not use (6 atoms): 11 s on 4 vCPUs (Intel Xeon).", "r²SCAN single point, 9 runs: from 7 s (6 atoms, 384 k-points, light settings) to 27 s (12 atoms, 192 k-points, spin-polarised, light settings) on 4 vCPUs (AMD EPYC), summing to 2.4 min.", "r²SCAN single point, 2 runs (12 atoms, 192 k-points, spin-polarised, light settings): 13 s each on 16 vCPUs (AMD EPYC).", "r²SCAN relaxation (6 atoms, 480 k-points, 7 steps): 23 s on 4 vCPUs (AMD EPYC).", "r²SCAN single point with band energies (6 atoms, 480 k-points, bands at 382 k-points): 7 s on 16 vCPUs (AMD EPYC).", "r²SCAN single point with density of states (6 atoms, 300 k-points, 2,400-point k-mesh for the density of states): 21 s on 4 vCPUs (AMD EPYC).", "r²SCAN+SOC single point with density of states (6 atoms, 300 k-points, 2,400-point k-mesh for the density of states): 22 s on 16 vCPUs (AMD EPYC).", "Together these used 28 vCPU-minutes."]}}